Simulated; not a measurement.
{"formula": "CsVI3", "space_group": "P6_3/mmc", "property": "altermagnetism and spin splitting", "method": {"name": "r²SCAN+U+rVV10 (U = 1 eV on V)", "program": "dft", "known_error": "Its classing of a given order agreed with a second analysis for all 137 antiferromagnets in our tests, so it is as sure as the calculated order and structure."}, "notes": ["These values belong to the calculated collinear order, which may well not be the real one, and another order would have others.", "The values leave out spin–orbit coupling.", "The remaining notes are on the crystal's structure and ground state.", "In our tests on five chlorides and bromides, the gap in r²SCAN with a U was up to 1.5 eV too narrow.", "r²SCAN+U+rVV10 can choose the wrong magnetic order, or give one to a crystal that really has none."], "structure": {"cell": {"a": 8.11, "c": 6.765}, "sites": [["Cs", "2c", "1/3", "2/3", 0.25], ["V", "2a", 0, 0, 0], ["I", "6h", 0.8358, 0.6716, 0.25]], "relaxed_in": "r²SCAN+U+rVV10 (U = 1 eV on V)", "starting_structure": "a measured one from the Crystallography Open Database"}, "values": {"is_altermagnet": false, "largest_spin_moment_within_a_sphere_μB": 2.66, "best_other_order_less_best_altermagnet_meV_per_magnetic_atom": -1.1}, "measured": ["Measured: ordered moment 1.64 μB (CsNiCl3 type, for V, neutron diffraction).", "Measured: ordered moment 1.6 μB (CsNiCl3 type, for V, extrapolated to 0 K).", "Measured: ordered moment 1.64 μB (for V, extrapolated to 0 K, by neutron scattering)."], "ground_state": {"method": "r²SCAN+U+rVV10", "program": "dft", "energy_above_hull_meV_per_atom": 0, "magnetic_order": "antiferromagnetic"}, "notes_on_the_results": {"notes": ["In the calculated order, spins are opposed in all of the V–V pairs at 3.38 Å. The real crystal's pattern can be another.", "It isn't an altermagnet, since a translation takes one spin's atoms to the other's, which makes the two spins' bands the same at every k-point. Of the orders that were searched, the best altermagnet lies 1.1 meV per V higher. That compares the best order of each sort on the structure and k-points of the search's rougher runs, and so leaves out what each gains by relaxing. The two oppose about the same shares of the near pairs of spins, so a list of orders by those shares may show them as one."]}}